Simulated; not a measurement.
{"formula": "Ca2IrGe3", "space_group": "Fmmm", "property": "relaxed structure and formation energy", "method": {"name": "r²SCAN", "program": "dft", "known_error": "On alloys and other crystals with few anions or none in our tests, it missed measured formation enthalpies by 0.05 eV per atom and volumes by 1.5% on average. Its competing phases and elements may have used any of our builds. Put on one zero, their energies agreed within 0.13 meV per atom in nine of ten, but about one magnetic run in fifty ended in another state."}, "notes": ["A learned potential took the relaxation's first steps, and DFT finished it. No distortion of lower symmetry was looked for, except any that an order of spins or orbitals brings, so the crystal may be unstable against one.", "The values with spin–orbit coupling rest on a further run, with no atom moved. All the others leave it out.", "The hull is built from a list of measured and predicted phases of these elements, in the same method. Most of those were relaxed by a learned potential and then loosely by DFT, which in a few left the potential's cell as it was.", "In our tests the cohesive energies of 22 transition metals missed by 0.4 eV per atom on average, and a compound carries its elements' errors in proportion.", "The states at the Fermi level are averaged over about 0.1 eV.", "A label such as Ca1 counts that element's sites, in the structure's order.", "The formation energy is relative to fcc Ca, fcc Ir and diamond Ge.", "Our list of phases has no other structure of this formula, so none was compared."], "values": {"formation_energy_eV_per_atom": -0.633, "energy_above_hull_meV_per_atom": 66, "cohesive_energy_eV_per_atom": 4.45, "band_gap_eV": 0.0, "states_at_fermi_level_per_eV_per_atom": 0.54, "unenhanced_sommerfeld_coefficient_mJ_per_K2_per_mol_of_atoms": 1.26, "density_g_per_cm3": 6.1, "volume_Å3_per_atom": 22.23, "magnetic_order": "none", "formation_energy_with_spin_orbit_eV_per_atom": -0.627, "band_gap_with_spin_orbit_eV": 0.0, "states_at_fermi_level_with_spin_orbit_per_eV_per_atom": 0.53, "dimensions_of_bonding": 3, "is_polar": false, "nearest_neighbours_Å": {"Ir–Ge": 2.36, "Ca–Ge": 3.19}, "neighbours": {"Ca1": "8 Ge (4 at 3.23 and 4 at 3.24 Å) and 4 Ir at 3.27 Å", "Ca2": "10 Ge (4 at 3.19, 4 at 3.36 and 2 at 3.37 Å) and 2 Ir at 3.20 Å", "Ir": "3 Ge (1 at 2.36 and 2 at 2.37 Å) and 6 Ca (2 at 3.20 and 4 at 3.27 Å)", "Ge1": "1 Ir at 2.36 Å, 2 Ge at 2.49 Å and 6 Ca (4 at 3.24 and 2 at 3.37 Å)", "Ge2": "1 Ir at 2.37 Å, 2 Ge at 2.49 Å and 6 Ca (2 at 3.19, 2 at 3.23 and 2 at 3.36 Å)"}, "lowest_mixture_of_other_formulas": [{"formula": "CaIr2Ge2", "space_group": "I4/mmm", "share_of_atoms": 0.417, "formation_energy_eV_per_atom": -0.736, "structure_is_from": "the Materials Project"}, {"formula": "CaGe", "space_group": "Cmcm", "share_of_atoms": 0.333, "formation_energy_eV_per_atom": -0.757, "structure_is_from": "the Materials Project"}, {"formula": "CaGe2", "space_group": "R-3m", "share_of_atoms": 0.25, "formation_energy_eV_per_atom": -0.56, "structure_is_from": "the Materials Project"}], "energy_above_that_mixture_meV_per_atom": 66}, "structure": {"cell": {"a": 8.431, "b": 8.698, "c": 14.551}, "sites": [["Ca", "8f", 0.25, 0.25, 0.25], ["Ca", "8h", 0, 0.2409, 0], ["Ir", "8i", 0, 0, 0.1659], ["Ge", "8i", 0, 0, 0.3282], ["Ge", "16n", 0.2446, 0, 0.0857]], "relaxed_in": "r²SCAN", "before_relaxation": {"source": "a calculated one from the Alexandria database", "space_group": "Fmmm", "cell": {"a": 8.525, "b": 8.677, "c": 14.717}, "sites": [["Ca", "8f", 0.25, 0.25, 0.25], ["Ca", "8h", 0, 0.2409, 0], ["Ir", "8i", 0, 0, 0.1661], ["Ge", "8i", 0, 0, 0.3284], ["Ge", "16n", 0.2447, 0, 0.0856]]}}, "notes_on_the_results": {"notes": ["No lower state came from starting with parallel or opposed spins."]}, "run_times": {"relaxation_and_ground_state": ["The learned potential PET-MAD, first guess at the structure, which DFT may not use (12 atoms): 12 s on 4 vCPUs (Intel Xeon).", "r²SCAN single point, 6 runs (12 atoms): from 13 s (144 k-points, light settings) to 50 s (147 k-points, spin-polarised, light settings) on 4 vCPUs (AMD EPYC), summing to 2.8 min.", "r²SCAN single point, 5 runs: from 8 s (12 atoms, 360 k-points) to 17 s (24 atoms, 72 k-points, spin-polarised, light settings) on 16 vCPUs (AMD EPYC), summing to 70 s.", "r²SCAN relaxation, 2 runs (12 atoms): 12 s (147 k-points, 6 steps) and 17 s (360 k-points, 5 steps) on 16 vCPUs (AMD EPYC).", "r²SCAN single point with band energies (12 atoms, 192 k-points, bands at 160 k-points): 20 s on 16 vCPUs (AMD EPYC).", "r²SCAN single point with density of states (12 atoms, 75 k-points, 600-point k-mesh for the density of states): 13 s on 16 vCPUs (AMD EPYC).", "r²SCAN+SOC single point with density of states (12 atoms, 75 k-points, 600-point k-mesh for the density of states): 46 s on 16 vCPUs (AMD EPYC).", "Together these used 59 vCPU-minutes."]}}